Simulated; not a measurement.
{"formula": "Cd3SeS2", "space_group": "Fdd2", "property": "point defect", "of": {"defect": "Se on Cd's site", "site": ["Cd", "16b", 0.007, 0.0815, 0.5045]}, "method": {"name": "DD-RSH-CAM supercell at one k-point, with the atoms held where r²SCAN+rVV10 left them after a search in PBEsol, and corrected for its size", "program": "VASP 6.6.1, with our DFT code for the band gap and the permittivities, and pydefect 0.10.1 for the correction"}, "notes": ["Only the nearest neighbours are listed, so longer bonds may be left out.", "The remaining notes are on the crystal's structure and ground state.", "The gap in r²SCAN+rVV10 is typically 20 to 30% too narrow, by our tests."], "caution": "Some of these results are doubtful; see the notes after them.", "structure": {"cell": {"a": 8.391, "b": 25.18, "c": 11.857}, "sites": [["Cd", "16b", 0.0003, 0.2462, 0], ["Cd", "16b", 0.007, 0.0815, 0.5045], ["Cd", "16b", 0.0073, 0.4174, 0.5066], ["Se", "16b", 0.0007, 0.3317, 0.1283], ["S", "8a", 0, 0, 0.1292], ["S", "8a", 0, 0, 0.6293], ["S", "16b", 0.0004, 0.1656, 0.1284]], "relaxed_in": "r²SCAN+rVV10", "starting_structure": "a calculated one from the Alexandria database"}, "values": {"host_band_gap_eV": 2.43, "stable_charges": [2, 1, 0, -1, -2], "transition_levels": [{"charges": "+2/+1", "above_valence_band_eV": 0.64, "below_conduction_band_eV": 1.78}, {"charges": "+1/0", "above_valence_band_eV": 0.92, "below_conduction_band_eV": 1.51}, {"charges": "0/-1", "above_valence_band_eV": 2.22, "below_conduction_band_eV": 0.21}, {"charges": "-1/-2", "above_valence_band_eV": 2.36, "below_conduction_band_eV": 0.07}]}, "ground_state": {"method": "r²SCAN+rVV10", "program": "our DFT code", "energy_above_hull_meV_per_atom": 5, "magnetic_order": "none"}, "notes_on_the_results": {"notes": ["Charges from +4 to −2 were calculated, in a supercell of 72 atoms whose images lie 11.9 Å apart. There, at one mean-value k-point, away from Γ, VASP relaxed 29 defect structures with PBEsol, and then, with r²SCAN+rVV10, the best at each charge that the defect held. A relaxation stops, often at its first step in the second functional, once it is predicted to gain under 4 meV more in the first or 8 meV in the second, and that gain is counted. One that runs out of steps may have up to 50 meV left. The size correction (after Kumagai and Oba) uses a static permittivity of 9.3. Of three sites it is on the one that is lowest at a charge of +4, by 0.22 and 0.25 eV in PBEsol. Its other charges were started only there, and on another site its levels may differ.", "VASP then ran DD-RSH-CAM on five of the defect's structures and on the perfect cell, with the atoms held. Those are the states that were stable in r²SCAN or might become so, and the hybrid hasn't tested any other charge. The valence-band top is the perfect cell's highest level, moved by r²SCAN's step from its k-point to the true top, and the gap of 2.4 eV is DD-RSH-CAM's by our DFT code. DD-RSH-CAM's share of exact exchange falls from 100% at short range to 17% at long range, which is the inverse of the crystal's electronic permittivity, and is half way between at 0.4 Å.", "As the Fermi level rises through the gap, the defect's charge goes from +2 to +1, then 0, then −1, then −2. (+2/+1) lies 0.64 eV above the valence-band top and 1.78 eV below the conduction-band bottom. (+1/0) lies 0.92 eV above the valence-band top and 1.51 eV below the conduction-band bottom. (0/−1) lies 2.22 eV above the valence-band top and 0.21 eV below the conduction-band bottom. (−1/−2) lies 2.36 eV above the valence-band top and 0.07 eV below the conduction-band bottom.", "Counting from the valence-band top, the study from r²SCAN+rVV10's energies, in HSE06's gap of 1.9 eV, has (+2/+1) at 0.33 eV; (+1/0) at 0.64 eV; (0/−1) at 1.75 eV; (−1/−2) at 1.88 eV. That puts (+2/+1) 1.56 eV, (+1/0) 1.25 eV, (0/−1) 0.14 eV and (−1/−2) 0.01 eV below HSE06's conduction-band bottom.", "At a charge of +2, it has 2 S at 2.47 Å and 2 Se at 2.52 to 2.58 Å, where Cd had 2 S at 2.53 Å and 2 Se at 2.63 Å. At a charge of +1, with one unpaired electron and 80% of the atoms' spin on one Se and one S, it has 1 S at 2.44 Å and 2 Se at 2.50 to 2.59 Å, where Cd had 2 S at 2.53 Å and 2 Se at 2.63 Å (of which 1 S is now 3.01 Å away), and lies 0.5 Å off the site. At a charge of 0, it has 1 S at 2.48 Å and 2 Se at 2.54 to 2.57 Å, where Cd had 2 S at 2.53 Å and 2 Se at 2.63 Å (of which 1 S is now 3.36 Å away), and lies 0.9 Å off the site. At a charge of −1, with one unpaired electron and 62% of the atoms' spin on one Se, it has 1 S at 2.34 Å and 2 Se at 2.81 to 3.00 Å, where Cd had 2 S at 2.53 Å and 2 Se at 2.63 Å (of which 1 S is now 3.43 Å away), and lies 1.3 Å off the site, and one S atom has moved 0.8 Å away from the defect's site. At a charge of −2, it has 2 S at 2.39 to 2.81 Å and 2 Cd at 2.75 to 2.81 Å, where Cd had 2 S at 2.53 Å and 2 Se at 2.63 Å (of which 2 Se are now 3.46 to 3.52 Å away), and lies 1.6 Å off the site, and one S atom has moved 1.0 Å away from the defect's site.", "That near the conduction-band bottom, and at so high a charge, (−1/−2) may not lie in the gap at all, given the error of the correction for the cell's size.", "The charge −1 is stable by only 0.07 eV, which is within this method's error, so it may not be stable at all."], "on_the_method": {"known_error": "This sort of defect wasn't checked systematically, but donors' levels deeper than 0.1 eV were 0.4 eV from measured ones on average, and anion vacancies' 0.2 eV."}}, "run_times": {"this_property": ["Our DFT code, r²SCAN DFPT permittivity and Born charges with their ground state (24 atoms, 48 k-points, 160-point k-mesh for the density and further k-points of its own for the field's response): 4.7 min on 16 vCPUs (AMD EPYC).", "Our DFT code, RPA@r²SCAN dielectric matrix at one q-point with its ground state (24 atoms, 2 k-points, 2,613 empty bands, 100 eV screening cutoff): 3.7 min on 16 vCPUs (AMD EPYC).", "Our DFT code, DD-RSH-CAM single point (24 atoms, 32 k-points): 7.3 min on 32 vCPUs (AMD EPYC).", "Our DFT code, r²SCAN single point (24 atoms, 25 k-points): 76 s on 4 vCPUs (AMD EPYC).", "Our DFT code, r²SCAN single point (24 atoms, 75 k-points): 25 s on 16 vCPUs (AMD EPYC).", "Our DFT code, r²SCAN single point with band energies (24 atoms, 25 k-points, bands at 33 k-points): 31 s on 16 vCPUs (AMD EPYC).", "Our DFT code, r²SCAN single point with band energies (24 atoms, 25 k-points, bands at 4 k-points): 43 s on 4 vCPUs (AMD EPYC).", "Our DFT code, HSE06 single point (24 atoms, 32 k-points): 5.1 min on 32 vCPUs (AMD EPYC).", "Our DFT code, r²SCAN single point with band energies (24 atoms, 32 k-points, bands at 4 k-points): 32 s on 4 vCPUs (AMD EPYC).", "Our DFT code, r²SCAN DFPT Γ-point phonons, permittivity and Born charges with their ground state (24 atoms, 48 k-points, 160-point k-mesh for the density and further k-points of its own for the field's response): 8.0 min on 16 vCPUs (AMD EPYC).", "pydefect, finite-size charge corrections, 31 runs: 2 to 3 s each on 4 vCPUs, summing to 68 s.", "Its runs, timed or not, include those on the perfect crystal, and the semilocal search for the defect's structures."]}}